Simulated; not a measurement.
{"formula": "Tl2NpGeS4", "space_group": "P2/m", "property": "band gap", "method": {"name": "HSE06, without phonons or spin–orbit coupling", "program": "dft", "known_error": "We have no test on such magnets, and in our tests on four magnetic dioxides of actinides HSE06 missed the measured gap by 0.3 eV on average."}, "notes": ["Whether the gap is direct is judged in the zone of the magnetic cell, which is twice as large as the crystal's primitive cell and folds its bands.", "Spin–orbit coupling, which is left out, splits a partly filled f shell, and may change this gap markedly.", "The remaining notes are on the crystal's structure and ground state.", "A partly filled 5f shell has several states in r²SCAN, and a calculation can end in one that is up to 0.1 eV per atom above the lowest, with another gap and another ranking of the magnetic orders.", "The ground state's moments on neptunium are the spins alone, without the orbital moments that spin–orbit coupling brings. The real moments on neptunium, and their order, may be quite different, or they may vanish.", "r²SCAN puts the filled 5f levels of neptunium too high and the empty ones too low, so the real gap may be much wider than r²SCAN's.", "r²SCAN+rVV10 can choose the wrong magnetic order, or give one to a crystal that really has none."], "values": {"band_gap_eV": 1.21, "gap_type": "indirect", "least_direct_gap_eV": 1.48, "band_gap_with_spin_orbit_eV": null}, "structure": {"cell": {"a": 6.899, "b": 3.996, "c": 7.637, "beta": 106.96}, "sites": [["Tl", "1a", 0, 0, 0], ["Tl", "1e", 0.5, 0.5, 0], ["Np", "1f", 0, 0.5, 0.5], ["Ge", "1g", 0.5, 0, 0.5], ["S", "2m", 0.2321, 0, 0.6973], ["S", "2n", 0.2622, 0.5, 0.3059]], "relaxed_in": "r²SCAN+rVV10", "starting_structure": "a calculated one from the Alexandria database"}, "ground_state": {"method": "r²SCAN+rVV10", "program": "dft", "energy_above_hull_meV_per_atom": 78, "band_gap_eV": 0.62, "band_gap_with_spin_orbit_eV": 0.59, "magnetic_order": "antiferromagnetic"}, "notes_on_the_results": {"notes": ["HSE06 with spin–orbit coupling isn't set up here for magnets. The change that the coupling makes in r²SCAN+rVV10 would leave a gap of 1.18 eV, but what it does to this partly filled shell there needn't hold in HSE06."]}, "run_times": {"this_property": ["HSE06 single point with band energies, 2 runs (16 atoms, 18 k-points, bands at 11 k-points, spin-polarised): 11 to 19 min each on 16 vCPUs (Intel Xeon).", "PBEsol+U single point, 2 runs (16 atoms, 8 k-points, spin-polarised): 17 to 69 s each on 4 vCPUs (Intel Xeon).", "PBEsol+U search for the lowest filling of the orbitals (16 atoms, 8 k-points, spin-polarised, light settings): 2.5 min on 4 vCPUs (Intel Xeon).", "Together these used 8.3 vCPU-hours."]}}